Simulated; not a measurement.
{"formula": "Ra2Cu(PO4)2", "space_group": "C2/m", "property": "magnetic ordering temperature, exchange couplings and magnons", "method": {"name": "r²SCAN+U (U = 3 eV on Cu) fit to collinear orders' energies, with a classical Monte Carlo", "program": "The DFT code and UppASD 6.0.2", "known_error": "Our tests had too few crystals with such spins to give its error."}, "notes": ["The couplings are from the energies of collinear orders, with the relaxed crystal held. 10 runs were made, in cells of up to 26 atoms. The k-meshes have 24 to 36 points.", "They are fitted to E = −Σ J e·e over pairs of unit vectors, so a positive J favours parallel spins. There are 5 couplings, out to 8.7 Å, which take in those of longer bonds. They have as many terms as there are energies, so nothing tests the fit.", "Without a U, this fit gave KCuF₃ five times its measured temperature, so with spins on Cu its temperatures may be far too high.", "The Curie–Weiss temperature is much rougher than an ordering temperature, and can have the wrong sign where couplings compete.", "A coupling's neighbours are the number of such pairs that an atom of its first site has, on average.", "With the same couplings, quantum spins S would have mean-field and Curie–Weiss temperatures (S + 1)/S times as large as these classical ones.", "With a U the couplings and magnons may still be too strong. Classical spins order too low, which can hide that in the temperature.", "The values leave out spin–orbit coupling.", "The remaining notes are on the crystal's structure and ground state.", "Nearly all the compounds of Ra from which the hull is built are copies of like elements' compounds, so a missing competing phase is likelier than usual.", "In our tests on ten oxides and oxychlorides of divalent Cu, the gap in r²SCAN with a U missed measured ones by 0.4 eV on average, and was from 1.0 too narrow to 0.4 too wide.", "r²SCAN+U can choose the wrong magnetic order, or give one to a crystal that really has none."], "caution": "Some of these results are doubtful; see the notes after them.", "values": {"neel_temperature_K": null, "mean_field_temperature_K": 37, "curie_weiss_temperature_K": -38, "model_keeps_the_order": true, "magnon_bandwidth_meV": 19, "fastest_magnon_speed_km_per_s": 15, "mean_spins_with_what_they_induce_μB": {"Cu": 1.0}, "chief_couplings": [{"pair": "Cu–Cu", "distance_Å": 5.17, "neighbours": 2, "spins": "opposed", "J_meV": -4.84}, {"pair": "Cu–Cu", "distance_Å": 6.8, "neighbours": 4, "spins": "half opposed", "J_meV": -0.02}, {"pair": "Cu–Cu", "distance_Å": 7.05, "neighbours": 2, "spins": "opposed", "J_meV": 0.0}, {"pair": "Cu–Cu", "distance_Å": 8.5, "neighbours": 4, "spins": "half opposed", "J_meV": 0.0}, {"pair": "Cu–Cu", "distance_Å": 8.74, "neighbours": 4, "spins": "parallel", "J_meV": 0.0}]}, "structure": {"cell": {"a": 12.573, "b": 5.175, "c": 7.048, "beta": 105.47}, "sites": [["Ra", "4i", 0.3255, 0, 0.2851], ["Cu", "2a", 0, 0, 0], ["P", "4i", 0.3716, 0, 0.8013], ["O", "4i", 0.253, 0, 0.6653], ["O", "4i", 0.4548, 0, 0.6801], ["O", "8j", 0.1176, 0.2568, 0.0634]], "relaxed_in": "r²SCAN+U (U = 3 eV on Cu)", "starting_structure": "a guess, made by putting other elements into another crystal's structure, with its cell estimated from like compounds, by learned potentials and a fit to DFT's volumes"}, "ground_state": {"method": "r²SCAN+U", "program": "dft", "energy_above_hull_meV_per_atom": 0, "magnetic_order": "antiferromagnetic"}, "notes_on_the_results": {"notes": ["All of one atom's couplings add up to: Cu +9.69 meV. In such a sum each counts as positive where it favours this order. In the model, parallel spins lie 9.7 meV per spin above this order, with the structure held.", "This order isn't quite stable in the model, but cooling it in UppASD finds nothing that is lower by a thousandth of its energy.", "In a classical Monte Carlo (UppASD) it orders at 1.2 K, against 37 K in mean field. Its couplings of over a twentieth of the strongest join the spins only into chains. The Monte Carlo's figure then rests on what little holds the order together, and on the shape of the sample that was simulated, so it isn't given as a value. Whether and where the real crystal orders would also depend on quantum fluctuations and on the anisotropy, which is left out.", "The magnons are from linear spin-wave theory without anisotropy. The long waves' speed in the slowest direction couldn't be settled."]}, "run_times": {"this_property": ["r²SCAN+U single point, 10 runs (26 atoms, spin-polarised): from 23 s to 78 s (both of those: 24 k-points) on 16 vCPUs, summing to 6.5 min.", "UppASD, classical Heisenberg Monte Carlo temperature scan with the model's ground state and spin waves (2 spins and 16 couplings per cell, supercells of some thousands of spins): 28 s on 16 vCPUs (AMD EPYC).", "Together these used 1.8 vCPU-hours."]}}